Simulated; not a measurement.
{"formula": "Ca4GdO(BO3)3", "space_group": "Cm", "property": "vacancy", "of": {"defect": "O vacancy", "site": ["O", "2a", 0.5599, 0, 0.2765], "charge": 0}, "method": {"name": "r²SCAN supercell, relaxed in a fixed cell", "program": "dft", "known_error": "In 25 pure metals the vacancy's energy was 0.3 eV from the measured one on average and up to 1.1 eV off, and O's in twelve oxides 0.8 eV and up to 1.9; no alloy or metallic compound was checked, and of magnetic compounds only two oxides, whose O vacancies were 0.3 and 0.9 eV too high."}, "notes": ["It is in an antiferromagnetic supercell of 108 atoms that repeats every 9.9 Å.", "In the compound the chemical potential of O is at most its element's, and wherever it is lower, the vacancy costs less by as much.", "Only the neutral defect was calculated, though in a crystal with a gap a charged one may cost less.", "An element's sites are numbered in the order in which the structure lists them.", "The remaining notes are on the crystal's structure and ground state.", "The gap in r²SCAN is typically 20 to 30% too narrow, by our tests.", "r²SCAN can choose the wrong magnetic order, or give one to a crystal that really has none."], "values": {"formation_energy_with_its_atom_put_in_its_element_eV": 6.53, "the_same_with_no_atom_moved_eV": 6.66, "element_as": "O₂ molecules", "change_of_net_moment_muB": 0.0}, "structure": {"cell": {"a": 8.077, "b": 15.998, "c": 3.552, "beta": 101.28}, "sites": [["Ca", "4b", 0, 0.1127, 0], ["Ca", "4b", 0.1227, 0.3175, 0.3293], ["Gd", "2a", 0.3592, 0, 0.6728], ["B", "2a", 0.7341, 0, 0.3733], ["B", "4b", 0.3093, 0.1944, 0.7549], ["O", "2a", 0.1855, 0, 0.0924], ["O", "2a", 0.5599, 0, 0.2765], ["O", "4b", 0.1521, 0.1718, 0.5572], ["O", "4b", 0.3201, 0.4253, 0.4214], ["O", "4b", 0.3279, 0.269, 0.9502], ["O", "4b", 0.4472, 0.1429, 0.7527]], "relaxed_in": "r²SCAN", "starting_structure": "a measured one from the Crystallography Open Database"}, "ground_state": {"method": "r²SCAN", "program": "dft", "energy_above_hull_meV_per_atom": 0, "magnetic_order": "antiferromagnetic"}, "notes_on_the_results": {"notes": ["Of the sites that DFT relaxed, the cheapest is O2.", "Relaxing moves the nearest atom, B, by 0.15 Å inwards.", "The crystal's gap in r²SCAN is 4.95 eV, and the vacancy leaves 2.0 electrons in it, about 2.3 eV above the valence band.", "A learned potential (PET-OMat) gave DFT its first guesses, and found no other low minimum by pushing the atoms around this vacancy. Also relaxed: O3, 0.04 eV higher (its largest move is O's 0.33 Å and its highest filled level lies about 2.2 eV above the valence band); another O3, 0.05 eV higher (its largest move is O's 0.30 Å and its highest filled level lies about 2.2 eV above the valence band); O4, 0.06 eV higher (its largest move is O's 0.29 Å, its shortest new contact is Ca–O at 2.53 Å and its highest filled level lies about 2.2 eV above the valence band); another O4, 0.07 eV higher; O6, 0.08 eV higher; another O6, 0.08 eV higher; O5, 0.13 eV higher; another O5, 0.13 eV higher; O1, 0.75 eV higher."]}, "run_times": {"this_property": ["The learned potential PET-OMat, relaxations of a supercell with a vacancy (107 atoms, 10 defect positions): 7.1 min on 16 vCPUs (AMD EPYC).", "r²SCAN relaxation in a fixed cell, 15 runs (6 k-points, spin-polarised): from 91 s (107 atoms, 7 steps) to 2.3 min (107 atoms, 8 steps) on 16 vCPUs (AMD EPYC), summing to 29 min.", "r²SCAN single point, 21 runs (spin-polarised): from 15 s (36 atoms, 18 k-points) to 3.0 min (107 atoms, 18 k-points) on 16 vCPUs, summing to 35 min.", "Together these used 19 vCPU-hours.", "Its runs, timed or not, include those on the perfect crystal, but not any shared ones behind its element's energy."]}}